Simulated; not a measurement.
{"formula": "Y3Pd8Zn", "space_group": "R3m", "property": "electric field gradients and quadrupole couplings", "method": {"name": "r²SCAN", "program": "our DFT code", "known_error": "In our tests on 74 crystals, 83 quadrupole couplings of various elements lay typically 10% from the measured ones, and within 25% four times in five, though small ones can be far off."}, "notes": ["The gradients are for atoms at rest. Vzz is the tensor's principal value of largest size. A coupling is the size of eQVzz/h, for the isotope's tabulated quadrupole moment Q (Stone, IAEA, INDC(NDS)-0833, 2021). A site's number counts its element's sites in the structure's order."], "caution": "Some of these results are doubtful; see the notes after them.", "structure": {"cell": {"a": 5.358, "c": 26.273}, "sites": [["Y", "3a", 0, 0, 0], ["Y", "3a", 0, 0, 0.1309], ["Y", "3a", 0, 0, 0.5229], ["Pd", "3a", 0, 0, 0.3199], ["Pd", "3a", 0, 0, 0.8202], ["Pd", "9b", 0.1664, 0.8336, 0.4037], ["Pd", "9b", 0.1681, 0.8319, 0.9034], ["Zn", "3a", 0, 0, 0.6486]], "relaxed_in": "r²SCAN", "starting_structure": "a guess, made by putting other elements into a known structure and scaling its cell"}, "values": {"sites": {"Y1": {"Vzz_1e21_V_per_m2": 0.3, "asymmetry": 0.0}, "Y2": {"Vzz_1e21_V_per_m2": 0.33, "asymmetry": 0.0}, "Y3": {"Vzz_1e21_V_per_m2": 4.62, "asymmetry": 0.0}, "Pd1": {"Vzz_1e21_V_per_m2": -9.56, "asymmetry": 0.0, "isotope": "105Pd", "quadrupole_coupling_size_MHz": 153, "highest_NQR_line_MHz": 45.8}, "Pd2": {"Vzz_1e21_V_per_m2": -11.5, "asymmetry": 0.0, "isotope": "105Pd", "quadrupole_coupling_size_MHz": 184, "highest_NQR_line_MHz": 55.2}, "Pd3": {"Vzz_1e21_V_per_m2": -11.1, "asymmetry": 0.35, "isotope": "105Pd", "quadrupole_coupling_size_MHz": 177, "highest_NQR_line_MHz": 52.0}, "Pd4": {"Vzz_1e21_V_per_m2": -12.4, "asymmetry": 0.07, "isotope": "105Pd", "quadrupole_coupling_size_MHz": 199, "highest_NQR_line_MHz": 59.5}, "Zn": {"Vzz_1e21_V_per_m2": -2.66, "asymmetry": 0.0, "Vzz_axis": "along c", "isotope": "67Zn", "quadrupole_coupling_size_MHz": 7.84, "highest_NQR_line_MHz": 2.35}}}, "ground_state": {"method": "r²SCAN", "program": "our DFT code", "energy_above_hull_meV_per_atom": 146, "magnetic_order": "none"}, "notes_on_the_results": {"notes": ["The gradient at Pd1, Pd2, Pd3 and Pd4 is what is left of large parts that cancel. In our repeats of gradients over 0.3 × 10²¹ V/m² that passed our other checks, our DFT code's and VASP's sizes differed by over a quarter at 3 of 36 sites of Pd and 12 of 55 of Pt.", "At Y1, Y2, Y3, Pd1, Pd2, Pd3 and Pd4, a coarser mesh of k-points may change the gradient by up to a quarter, or by 0.04 × 10²¹ V/m² where it is small."]}, "run_times": {"this_property": ["Our DFT code, r²SCAN single point with electric field gradients (12 atoms, 864 k-points): 19 s on 16 vCPUs (AMD EPYC).", "Our DFT code, r²SCAN single point with electric field gradients (12 atoms, 500 k-points): 49 s on 4 vCPUs (AMD EPYC).", "Together these used 8.3 vCPU-minutes."]}}